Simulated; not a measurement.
{"formula": "SrHfNi10", "space_group": "Pmmm", "property": "magnetocrystalline anisotropy and orbital moments", "method": {"name": "r²SCAN with spin–orbit coupling, in the projected form, by second variation, summed by tetrahedra, without the spins' canting", "program": "dft", "known_error": "On 20 ferromagnetic metals in our tests, given their measured structures and orders, it had the measured easy direction for 16 and the anisotropy constant within a factor of two for 10, but another order can reverse its sign. r²SCAN has no unique form for spins that can tilt. On 60 random magnets with small cells, in the DFT code but with smearing, older PAW data and coarser k-meshes, the spin–orbit part in its multicollinear form, which we trust less, differed from the projected form's by a median of 21%, and had the other sign for 6."}, "notes": ["The anisotropy field is 2K/M, the magnetic hardness is √(K/μ₀M²), and the bound on the energy product is for a coercivity as large as that field.", "With so heavy an element, second variation can be a third off a self-consistent result.", "The anisotropy is for 0 K, and includes the dipolar energy. We haven't tested the orbital moments against measurements.", "An element's sites are numbered as they come in the structure.", "The remaining notes are on the crystal's structure and ground state.", "r²SCAN can give a metal moments that are too large, or that the real one lacks, and can choose the wrong order."], "structure": {"cell": {"a": 3.91, "b": 4.828, "c": 8.418}, "sites": [["Sr", "1a", 0, 0, 0], ["Hf", "1g", 0, 0.5, 0.5], ["Ni", "1d", 0.5, 0, 0.5], ["Ni", "1f", 0.5, 0.5, 0], ["Ni", "2q", 0, 0, 0.3453], ["Ni", "2r", 0, 0.5, 0.1863], ["Ni", "4v", 0.5, 0.2588, 0.2653]], "relaxed_in": "r²SCAN", "starting_structure": "a calculated one from the Alexandria database"}, "values": {"anisotropy_constant_MJ_per_m3": 0.4, "anisotropy_energy_meV_per_magnetic_atom": 0.04, "easy_axis": "a", "hard_axis": "c", "direction_is_clear_of_the_k_point_error": true, "anisotropy_field_T": 3.6, "magnetic_hardness_parameter": 2.53, "bound_on_the_energy_product_kJ_per_m3": 16, "spin_magnetisation_T": 0.28, "orbital_moments_μB": {"spins along a": {"Hf": -0.011, "Ni1": 0.032, "Ni2": 0.05, "Ni3": 0.023, "Ni4": 0.028, "Ni5": 0.039}, "spins along b": {"Hf": -0.013, "Ni1": 0.026, "Ni2": 0.044, "Ni3": 0.031, "Ni4": 0.029, "Ni5": 0.035}}}, "ground_state": {"method": "r²SCAN", "program": "dft", "energy_above_hull_meV_per_atom": 57, "magnetic_order": "ferromagnetic"}, "notes_on_the_results": {"notes": ["Spin–orbit coupling is added to the collinear state by second variation. In r²SCAN the spin moments within atomic spheres are Sr −0.04, Hf −0.10, Ni1 0.51, Ni2 0.54, Ni3 0.37, Ni4 0.43, Ni5 0.50 μB.", "The easiest direction is a. Spins along b cost 0.0398 meV per magnetic atom more, and along c, the hardest, 0.0462. The barrier between the first two is K = 0.40 MJ/m³, to within about 0.03 from the k-points and how they are summed.", "In meV per magnetic atom, the energy along b less that along a is made of +0.041 from spin–orbit coupling in second variation with smearing, −0.002 from removing the smearing and +0.001 from the dipolar fields between the atoms (without a sample's shape). Half the change in each element's spin–orbit energy is Sr +0.001, Hf −0.003, Ni +0.041. That splits what two elements cause together equally between them, and would add up to the first part if second order were exact.", "Orbital moments are means over a site's atoms, projected on orthogonalised (Löwdin) atomic orbitals, in second variation, and positive where parallel to the atom's spin.", "The dipolar part is summed over the spin density of the run without spin–orbit coupling. It leaves out each atom's field on itself, taking an atom to be all the points that lie nearest to it. With touching spheres as the atoms, it would be +0.0008 meV per magnetic atom, in place of +0.0007.", "In its projected form, r²SCAN sees the spin density only along the direction that is being tested, so a tilt of the spins away from that direction has no exchange field. Symmetry lets the spins cant when they lie along some of these directions. The projected form leaves out the energy of that canting, which can exceed the whole anisotropy, and reverse its sign.", "The finest k-mesh has 2,048 points. The directions' energies are summed on it by tetrahedra, which have no smearing but converge more slowly with the k-mesh. The density, the spin and orbital moments and the elements' shares have a Gaussian smearing of 0.1 eV. The PAW data and the cutoff, of 528 eV, are the defaults of the DFT code."]}, "run_times": {"this_property": ["r²SCAN single point (12 atoms, 256 k-points, spin-polarised): 61 s on 8 vCPUs (Intel Xeon).", "NumPy and SciPy, dipolar sum over the spin density: 9 s on 8 vCPUs (Intel Xeon).", "r²SCAN single point with force-theorem magnetic anisotropy, continued from the converged state (12 atoms, 256 k-points, 2,048-point k-mesh for the non-self-consistent bands, spin-polarised): 11 min on 8 vCPUs (Intel Xeon).", "Together these used 96 vCPU-minutes."]}}